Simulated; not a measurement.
{"material": "amorphous Al₅₄Y₃₂Sr₁₄ oxide", "nominal_atomic_percent": {"Al": 22.22, "O": 58.85, "Sr": 5.76, "Y": 13.17}, "how_its_cells_were_made": "The learned potential PET-MAD-S 1.6 cooled 6 melts of about 102 atoms (starting temperature 3800 to 4200 K) at 83 to 92 K/ps, with its pressure corrected to DFT's, to 45% of their starting temperature, and then to 300 K in a few ps. VASP, in r²SCAN+rVV10 without spin, then relaxed each glass's atoms and volume at 0 K. Springs kept the hot anions from pairing. So fast a quench leaves more disorder than a real glass has, and the composition may really crystallise or unmix.", "cell": "Number 5 of 6. One cell's values scatter about the glass's.", "atoms_in_the_cell": {"Al": 23, "O": 60, "Sr": 6, "Y": 13}, "structure": {"method": "A learned potential's quench, last relaxed in r²SCAN+rVV10 by our DFT code.", "cubic_cell_side_angstrom": 11.038, "positions_angstrom": {"Al": [[2.41, 0.53, 3.6], [7.69, 3.6, 1.4], [0.11, 8.79, 6.28], [10.1, 2.89, 10.71], [1.13, 4.51, 3.67], [4.93, 10.7, 0.86], [0.35, 5.72, 6.47], [8.07, 2.32, 3.6], [3.93, 1.19, 7.53], [6.54, 10.61, 9.28], [9.89, 9.05, 3.26], [7.69, 2.21, 8.77], [3.04, 6.78, 6.72], [6.67, 4.69, 4.46], [5.99, 9.42, 7.0], [3.58, 6.37, 9.78], [6.65, 2.32, 6.04], [1.34, 0.96, 6.23], [3.75, 2.85, 5.14], [5.42, 7.49, 5.18], [6.9, 7.53, 2.96], [2.72, 9.63, 5.75], [5.46, 5.62, 0.87]], "O": [[7.77, 0.73, 9.7], [8.15, 6.45, 8.64], [3.77, 7.22, 8.26], [0.18, 8.55, 2.25], [5.22, 10.9, 8.1], [9.21, 2.96, 9.13], [10.65, 7.2, 7.01], [1.34, 5.98, 2.69], [8.99, 4.16, 0.39], [9.88, 9.77, 7.34], [1.62, 0.6, 2.08], [1.99, 5.42, 6.97], [2.82, 10.99, 6.93], [3.35, 10.0, 0.56], [6.03, 3.9, 0.93], [10.63, 6.48, 0.04], [7.96, 1.66, 7.07], [10.59, 1.32, 0.19], [1.16, 1.37, 4.51], [0.19, 3.71, 2.36], [3.21, 1.78, 9.06], [9.49, 9.38, 10.54], [9.53, 10.78, 3.27], [8.43, 8.27, 2.59], [2.6, 2.42, 6.52], [0.07, 1.61, 7.3], [6.92, 1.43, 4.52], [4.61, 1.36, 0.55], [6.74, 6.58, 1.51], [7.17, 9.26, 8.39], [3.92, 5.42, 1.6], [0.87, 10.28, 5.76], [6.83, 6.41, 4.36], [4.99, 2.05, 6.41], [5.3, 6.17, 10.25], [3.04, 9.99, 4.04], [6.41, 7.64, 6.64], [1.09, 10.28, 9.84], [4.51, 9.15, 6.0], [2.66, 3.75, 4.01], [9.5, 2.1, 4.56], [2.4, 7.18, 10.8], [4.25, 6.3, 5.6], [10.99, 4.87, 4.99], [6.26, 3.18, 8.85], [10.73, 4.59, 7.65], [3.14, 4.68, 9.54], [5.97, 10.66, 2.24], [7.09, 10.06, 5.74], [7.38, 3.98, 5.95], [0.45, 3.83, 10.18], [9.84, 8.68, 4.99], [6.0, 9.87, 10.73], [1.94, 8.09, 6.2], [5.46, 8.34, 3.6], [3.91, 1.44, 3.9], [5.21, 3.75, 4.38], [8.28, 1.99, 1.89], [7.74, 4.06, 3.17], [2.72, 3.06, 0.74]], "Sr": [[9.9, 5.98, 2.34], [2.9, 7.87, 2.47], [7.47, 7.84, 10.52], [6.01, 5.52, 7.84], [3.26, 9.43, 9.19], [8.15, 10.75, 1.16]], "Y": [[8.52, 7.98, 7.08], [9.05, 10.96, 5.49], [1.69, 5.0, 0.68], [0.38, 8.5, 0.12], [10.18, 10.97, 9.21], [5.41, 10.65, 4.22], [9.77, 5.33, 9.49], [4.13, 3.21, 2.37], [9.68, 3.13, 6.49], [10.83, 1.58, 2.69], [2.18, 0.9, 0.09], [1.69, 3.57, 8.26], [4.58, 3.06, 10.24]]}}, "density": {"method": "The volume that VASP's r²SCAN+rVV10 gave after the learned potential's quench.", "known_error": "It was 4% from the measured density (root mean square) in 45 oxide glasses and dense films.", "g_per_cm3": 4.03}, "thermal_conductivity": {"method": "Calculated by the harmonic theory of Allen and Feldman, in r²SCAN+rVV10 without spin, by our plane-wave PAW DFT code. That relaxed the cell's atoms again at its volume, to 0.003 eV/Å, and found its force constants by perturbation theory, at 500 eV and Γ. They were interpolated to 4×4×4 wavevectors, with the long-ranged forces of the Born charges. A mode's diffusivity sums its couplings to the others by the heat flux, and we gave that sum's delta function a Gaussian's standard deviation of 1.2 meV, which is four spacings of the lower half of the modes. The modes have Bose–Einstein statistics, and the structure is frozen at every temperature. Anharmonicity, the long free paths of sound waves, any electrons' heat and a film's interfaces are left out.", "known_error": "It usually reads low, and it failed its check on films. For about 55 bulk oxide glasses at room temperature, it gave a median 0.8 of the measured value, and 0.65 to 1.1 for eight in ten. About a quarter of those were measured as diffusivities, which we multiplied by our own heat capacities. For 19 oxide and nitride films the median was 0.8 too, but that range was 0.5 to 1.6, and it predicted the changes between one laboratory's films no better than assuming none. In–Zn and In–Ga–Zn oxides read 0.45 to 0.75, and no oxide of Hf or Zr could be checked. Other temperatures are nearly unchecked, and the cold values can be much lower still, as Si₃N₄'s was at 100 K.", "at_300_k_w_per_m_k": 0.889, "along_x_y_and_z_at_300_k_w_per_m_k": [0.912, 0.852, 0.903], "by_temperature_w_per_m_k": {"100 K": 0.444, "150 K": 0.62, "200 K": 0.743, "250 K": 0.828, "300 K": 0.889, "400 K": 0.966, "500 K": 1.01, "600 K": 1.04}}, "dielectric_response": {"method": "Perturbation theory in r²SCAN+rVV10 by our DFT code, on a shifted 2×2×2 mesh, with the ions' part from the harmonic modes at Γ. One soft mode can dominate that part in a cell.", "known_error": "These weren't themselves checked against measurements. In 356 oxide cells both constants were a median 2% above those of a method in VASP, whose static constant erred by about 25% against measured oxides. That one was 1.6 to 1.8 times too high for five of nine films with much La or Zr, and only 0.4 to 0.6 of the four highest measured constants, those of Nb₂O₅, SrTa₂O₆, LaLuO₃ and a bismuth borate.", "electronic_dielectric_constant": 3.17, "static_dielectric_constant": 12.6, "mean_born_charges_e": {"Al": 2.62, "O": -2.02, "Sr": 2.49, "Y": 3.55}}, "run_times": ["r²SCAN+rVV10 relaxation, perturbation theory with a field and Allen–Feldman sums in our DFT code (102 atoms): 471 s on 16 vCPUs (AMD EPYC)."]}